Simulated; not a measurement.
{"formula": "K3PaPu2Se6", "space_group": "C2/m", "property": "relaxed structure and formation energy", "method": {"name": "r²SCAN+rVV10", "program": "dft", "known_error": "On compounds of Pa to Cm in our tests, with or without rVV10, it missed over 50 measured formation enthalpies by 0.07 to 0.08 eV per atom and 147 volumes by 2.2% on average."}, "notes": ["A learned potential took the relaxation's first steps, and DFT finished it. No distortion of lower symmetry was looked for, except any that an order of spins or orbitals brings, so the crystal may be unstable against one.", "The values with spin–orbit coupling rest on a further run, with no atom moved and the spins started along c. All the others leave it out. With Pa to Cm we haven't tested the coupling's effect on the formation energy against measurement, and it can differ much between functionals and between programs.", "The hull is built from a list of measured and predicted phases of these elements, in the same method. Most of those were relaxed by a learned potential and then loosely by DFT, which in a few left the potential's cell as it was.", "In our tests the cohesive energies of Th to Cm missed by up to 1 eV per atom.", "The density takes Pu's mass number as 244.", "The states at the Fermi level are averaged over about 0.1 eV.", "A label such as K1 counts that element's sites, in the structure's order.", "The formation energy is relative to bcc K, tetragonal Pa, distorted δ-Pu (not its usual form, antiferromagnetic in r²SCAN+rVV10, unlike the real metal) and trigonal Se.", "Our list of phases has no other structure of this formula, so none was compared.", "Few compounds of Pa have been made, so a missing competing phase is likelier than usual.", "A partly filled 5f shell has several states in r²SCAN, and a calculation can end in one that is up to 0.1 eV per atom above the lowest, with another gap and another ranking of the magnetic orders.", "The moments on protactinium and plutonium are the spins alone, without the orbital moment, which opposes the spin and is usually as large or larger. The real moments on protactinium and plutonium, and their order, may be quite different, or they may vanish. With five 5f electrons plutonium's real moment is about 1 μB at most, and with six it is zero, so a larger spin here doesn't mean a larger real moment.", "Protactinium and plutonium have no stable isotopes, so this crystal is radioactive.", "r²SCAN+rVV10 can give a metal moments that are too large, or that the real one lacks, and can choose the wrong order."], "caution": "Some of these results are doubtful; see the notes after them.", "values": {"formation_energy_eV_per_atom": -1.77, "energy_above_hull_meV_per_atom": 0, "cohesive_energy_eV_per_atom": 4.54, "band_gap_eV": 0.0, "states_at_fermi_level_per_eV_per_atom": 0.77, "unenhanced_sommerfeld_coefficient_mJ_per_K2_per_mol_of_atoms": 1.81, "density_g_per_cm3": 6.02, "volume_Å3_per_atom": 30.11, "magnetic_order": "ferromagnetic", "kind_of_order_is_decided_in_this_method": false, "net_moment_μB_per_formula_unit": 12.0, "formation_energy_with_spin_orbit_eV_per_atom": -1.758, "band_gap_with_spin_orbit_eV": 0.0, "states_at_fermi_level_with_spin_orbit_per_eV_per_atom": 0.76, "dimensions_of_bonding": 3, "is_polar": false, "nearest_neighbours_Å": {"Pa–Se": 2.89, "Pu–Se": 2.97, "K–Se": 3.27}, "neighbours": {"K1": "6 Se (4 at 3.27 and 2 at 3.34 Å) [KSe₆ octahedron, angles 80 to 100°]", "K2": "6 Se (2 at 3.27, 2 at 3.30 and 2 at 3.33 Å) [KSe₆ octahedron, angles 79 to 100°]", "Pa": "6 Se (4 at 2.89 and 2 at 2.90 Å) [PaSe₆ octahedron]", "Pu": "6 Se (2 at 2.97 and 4 at 2.98 Å) [PuSe₆ octahedron, angles 84 to 94°]", "Se1": "1 Pa at 2.90 Å, 2 Pu at 2.97 Å and 3 K (2 at 3.30 and 1 at 3.34 Å)", "Se2": "1 Pa at 2.89 Å, 2 Pu at 2.98 Å and 3 K (2 at 3.27 and 1 at 3.33 Å)"}, "lowest_mixture_of_other_formulas": [{"formula": "K4PaPu3Se8", "space_group": "R-3m", "share_of_atoms": 0.667, "formation_energy_eV_per_atom": -1.789, "structure_is_from": "Alexandria"}, {"formula": "K2PaSe3", "space_group": "C2/m", "share_of_atoms": 0.25, "formation_energy_eV_per_atom": -1.662, "structure_is_from": "Alexandria"}, {"formula": "PuSe", "space_group": "R-3m", "share_of_atoms": 0.083, "formation_energy_eV_per_atom": -1.914, "structure_is_from": "the Materials Project"}], "energy_above_that_mixture_meV_per_atom": -2}, "structure": {"cell": {"a": 7.42, "b": 12.927, "c": 7.935, "beta": 108.32}, "sites": [["K", "2a", 0, 0, 0], ["K", "4g", 0, 0.331, 0], ["Pa", "2d", 0, 0.5, 0.5], ["Pu", "4h", 0, 0.1664, 0.5], ["Se", "4i", 0.245, 0, 0.7113], ["Se", "8j", 0.2325, 0.3378, 0.7118]], "relaxed_in": "r²SCAN+rVV10", "before_relaxation": {"source": "a calculated one from the Alexandria database", "space_group": "C2/m", "cell": {"a": 7.4, "b": 12.816, "c": 8.068, "beta": 107.81}, "sites": [["K", "2a", 0, 0, 0], ["K", "4g", 0, 0.3312, 0], ["Pa", "2d", 0, 0.5, 0.5], ["Pu", "4h", 0, 0.1665, 0.5], ["Se", "4i", 0.2451, 0, 0.7069], ["Se", "8j", 0.231, 0.3379, 0.7069]]}}, "notes_on_the_results": {"notes": ["Through its 6 Se, Pa shares edges with 6 Pu. Through its 6 Se, Pu shares edges with 3 Pa and 3 Pu. That count leaves out K.", "The relaxed crystal is itself among the listed phases, one from Alexandria.", "The magnetic order is undecided, since the lowest states are too close to rank with confidence.", "The magnetic order is in doubt, since the runs that ranked the orders may have filled the orbitals differently.", "Its Fermi level lies less than 0.1 eV above a gap of about 0.3 eV, with 1 electron between them for every 12 atoms. r²SCAN puts the filled 5f levels of protactinium and plutonium too high and the empty ones too low, which can close a gap, and then makes its magnetic order unreliable."]}, "run_times": {"relaxation_and_ground_state": ["The learned potential PET-OMat, first guess at the structure, which DFT may not use (12 atoms): 8 s on 4 vCPUs (Intel Xeon).", "r²SCAN+rVV10 single point (12 atoms, 24 k-points, spin-polarised): 13 min on 4 vCPUs (Intel Xeon).", "r²SCAN+rVV10 single point, 19 runs (spin-polarised): from 51 s (12 atoms, 96 k-points, light settings) to 86 min (24 atoms, 64 k-points, light settings) on 16 vCPUs, summing to 2.5 h.", "r²SCAN+rVV10 single point, 3 runs (24 atoms, 147 k-points, spin-polarised): 24 to 65 min each on 32 vCPUs (Intel Xeon), summing to 2.4 h.", "r²SCAN+rVV10 relaxation, 2 runs (spin-polarised): 4.1 min (12 atoms, 5×5×5 k-mesh, 7 steps) and 22 min (24 atoms, 147 k-points, 5 steps) on 16 vCPUs.", "r²SCAN+rVV10 relaxation (24 atoms, 75 k-points, spin-polarised, 4 steps): 46 min on 32 vCPUs (Intel Xeon).", "r²SCAN+rVV10 relaxation, with its SCF unconverged (24 atoms, 75 k-points, spin-polarised): 8.7 min on 16 vCPUs (Intel Xeon).", "r²SCAN+rVV10 single point with band energies, 3 runs (12 atoms, 294 k-points, spin-polarised): from 9.7 min (bands at 21 k-points) to 13 min (bands at 17 k-points) on 16 vCPUs (Intel Xeon), summing to 35 min.", "r²SCAN+rVV10 single point with density of states (12 atoms, 4×4×4 k-mesh, 8×8×8 k-mesh for the density of states, spin-polarised): 7.2 min on 16 vCPUs (Intel Xeon).", "r²SCAN+rVV10+SOC single point with density of states (12 atoms, 4×4×4 k-mesh, 8×8×8 k-mesh for the density of states): 21 min on 16 vCPUs (Intel Xeon).", "Together these used 169 vCPU-hours."]}}